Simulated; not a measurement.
{"formula": "Ba3InTc2O9", "space_group": "P6_3/mmc", "property": "orbital make-up of the electronic states", "method": {"name": "r²SCAN, with Löwdin's projections of the states", "program": "our DFT code", "known_error": "In our tests on 61 crystals, our DFT code and VASP agreed within 0.05 eV on a centre and 1 point on a share nine times in ten, but another choice of orbitals often changes a share by 10 to 60% of itself, and typically moves a centre by 0.1 eV, or by 0.3 for an early metal's d and 0.7 for a metal's p."}, "notes": ["Our DFT code projects the states on free atoms' orbitals, made orthogonal by Löwdin's method, and our own script averages over energy, so counts and shares are approximate.", "A shell's centre is the mean energy of the middle 80% of its filled states, over all its element's atoms, and its marks are the means around their 10% and 90% points. Its count includes its share of the bonds, so a formally empty shell has one too.", "What a shell has below the lowest energy that is counted, as in the 2s bands of N, O and F, is left out, so its count can be short.", "Energies are from the Fermi level, and states are counted down to −12 eV, or −17 for Ba 5p and In 5s. A shell may have gaps between its marks, so its centre is a mean and needn't be a level. Weight in a distant band can pull a mark far out, and the centre too.", "Densities of states are of both spins, and are converged to about 5%, except beside narrow peaks and in dips. Those at the Fermi level are averaged over about 0.1 eV, so beside a steep edge they take in its tail.", "The rest of the states lies in shells that aren't named, such as most elements' outer s, or in no orbital, as between the atoms. Most metals' empty p shells aren't projected on, so their neighbours' counts and shares take in part of that weight.", "The empty d shell of Ba is projected on for the shares, and not for the counts.", "The d shell of Ba is wide enough to take in part of the neighbours' states, so its weight at the Fermi level can be too high.", "These states are calculated without spin–orbit coupling, which would split Ba 5p and In 5p.", "The remaining notes are on the crystal's structure and ground state.", "Without a U, r²SCAN can turn an insulating oxide or halide with moments into a metal.", "r²SCAN can give a metal moments that are too large, or that the real one lacks, and can choose the wrong order."], "caution": "The crystal's structure or ground state is in some doubt; see the notes after the results.", "structure": {"cell": {"a": 5.867, "c": 14.202}, "sites": [["Ba", "2b", 0, 0, 0.25], ["Ba", "4f", "1/3", "2/3", 0.0933], ["In", "2a", 0, 0, 0], ["Tc", "4f", "1/3", "2/3", 0.6622], ["O", "6h", 0.509, 0.018, 0.25], ["O", "12k", 0.1728, 0.3456, 0.5867]], "relaxed_in": "r²SCAN", "starting_structure": "a guess, made by putting other elements into another crystal's structure, and relaxing or resizing it with learned potentials"}, "values": {"filled_shells": {"Ba 5p": {"electrons_per_atom": 5.9, "centre_eV": -11.98, "lower_mark_eV": -12.2, "upper_mark_eV": -11.0}, "In 5s": {"electrons_per_atom": 0.5, "centre_eV": -7.12, "lower_mark_eV": -7.4, "upper_mark_eV": -4.9}, "In 5p": {"electrons_per_atom": 0.7, "centre_eV": -4.98, "lower_mark_eV": -6.3, "upper_mark_eV": -2.3}, "Tc 4d": {"electrons_per_atom": 4.7, "centre_eV": -4.09, "lower_mark_eV": -6.2, "upper_mark_eV": -0.1}, "O 2p": {"electrons_per_atom": 5.0, "centre_eV": -3.49, "lower_mark_eV": -5.9, "upper_mark_eV": -1.8}}, "states_at_the_fermi_level_per_eV_per_atom": 0.41, "mean_states_per_eV_per_atom_in_ranges_from_the_fermi_level": {"−1.5 to 0 eV": 0.22, "−0.3 to 0 eV": 0.66, "0 to 0.3 eV": 0.23, "0 to 1.5 eV": 0.048}, "shares_at_the_fermi_level_percent": {"Tc 4d": 54, "O 2p": 41, "Ba 5d": 3, "the rest": 2}, "states_at_the_fermi_level_per_eV_per_atom_of_its_element": {"Ba 5d": 0.056, "In 5s": 0.001, "In 5p": 0.021, "Tc 4d": 1.68, "O 2p": 0.28}}, "ground_state": {"method": "r²SCAN", "program": "our DFT code", "energy_above_hull_meV_per_atom": 9, "magnetic_order": "antiferromagnetic"}, "notes_on_the_results": {"notes": ["Within 1.5 eV of the Fermi level the density of states, per eV and atom and averaged over about 0.1 eV, is highest (0.78) at −0.10 eV. It stays above half of that from −0.23 to +0.03 eV. Unaveraged, it is under 0.002, as in a gap or a very light band, from about +0.25 to +1.50 eV.", "The remaining notes are on the crystal's structure and ground state.", "Another structure of this formula, one from Alexandria in space group P-3m1, lies 9 meV per atom below the crystal.", "The Tc ions lie on a symmetry axis and, by a rough count from the net moment, may have their d level partly filled. Uniform strains that split it led to no clearly lower state, but no run started from a Jahn–Teller distortion that alternates from ion to ion. So r²SCAN could have missed a gap that needs such a distortion, or an order of the orbitals or charges.", "The ground state's Fermi level lies about 0.2 eV below a gap of about 1.3 eV, with 2 holes between them for every 30 atoms."]}, "run_times": {"this_property": ["Our DFT code, r²SCAN single point with density of states, 2 runs (30 atoms, 147 k-points, 845-point k-mesh for the density of states, spin-polarised): 2.8 to 2.9 min each on 16 vCPUs (Intel Xeon).", "Of these, the runs added for the analysis of the shells (methods run: r²SCAN) used 44 vCPU-minutes.", "Of these, the runs added for the analysis of the Fermi level (methods run: r²SCAN) used 46 vCPU-minutes.", "A calculation may also rest on runs that weren't added for it."]}}